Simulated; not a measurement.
{"formula": "Li3DySb2", "space_group": "P-3m1", "property": "surface energy and work function", "of": {"face": "(0 0 0 1)", "termination": "half a plane of Li, with Li at 1.06 Å and Sb at 1.81 Å beneath it as cut"}, "method": {"name": "r²SCAN on a slab", "program": "our DFT code", "known_error": "In our r²SCAN tests, work functions were 0.2 eV too low on average and up to 0.7 (37 faces of 16 crystals), and five elements' mean surface energies within 21% of measurement; compounds' are untested."}, "notes": ["The surface stress is rough: in our test on one face of a metal, it went from 0.8 to 1.9 N/m with the mesh and the thickness.", "The cut leaves half of one plane on each side, and a face that ends in a whole plane can have very different values.", "The cut breaks 28.2 Li–Sb (2.87 to 3.18 Å), 16.9 Li–Li (2.82 Å) and 5.6 Li–Dy (3.59 Å) bonds per nm², for the two new faces together.", "The slab is bare and stoichiometric. A learned potential (PET-OMat) chose its cut and starting positions, from which r²SCAN relaxed it. A reconstruction may have been missed, and no other thickness was tried.", "The values leave out spin–orbit coupling.", "The remaining notes are on the crystal's structure and ground state.", "Dy is calculated as trivalent, with its 4f electrons held in the core, so their moment and levels are left out. Its PAW file is pslibrary's, regenerated with an added f projector that was set by agreement with VASP.", "The ground state's values with spin–orbit coupling are our DFT code's without it, plus the changes that VASP finds in r²SCAN, since our DFT code can't add it with our PAW files that hold 4f electrons in the core."], "caution": "Some of these results are doubtful; see the notes after them.", "values": {"surface_energy_J_per_m2": 0.5, "work_function_eV": null, "tensile_surface_stress_averaged_over_directions_N_per_m": 0.0, "outer_atoms_move_out_from_slab_middle_A": {"Li": -0.48}}, "structure": {"cell": {"a": 4.527, "c": 7.172}, "sites": [["Li", "1a", 0, 0, 0], ["Li", "2d", "1/3", "2/3", 0.1475], ["Dy", "1b", 0, 0, 0.5], ["Sb", "2d", "1/3", "2/3", 0.7479]], "relaxed_in": "r²SCAN", "starting_structure": "a calculated one from the Materials Project", "slab": {"atoms": 24, "thickness_A": 14.3, "surface_cell": {"a": 4.53, "b": 7.84, "gamma": 90.0}}}, "ground_state": {"method": "r²SCAN", "program": "our DFT code", "energy_above_hull_meV_per_atom": 0, "magnetic_order_without_4f_moments": "none"}, "notes_on_the_results": {"notes": ["The crystal has next to no gap, but the slab has one of 0.57 eV, and its Fermi level is taken at the middle of that. So its levels are unreliable, and aren't given as values.", "The remaining notes are on the crystal's structure and ground state.", "The ground state's bands, in r²SCAN, touch or overlap only slightly, and that functional can close a real gap."]}, "run_times": {"this_property": ["The learned potential PET-OMat, first guess at the structure, which DFT may not use (6 atoms): 10 s on 4 vCPUs (AMD EPYC).", "The learned potential PET-OMat, screening and relaxations of candidate slabs, 3 runs (at most 112 atoms): from 27 s (1 face) to 4.6 min (13 faces) on 16 vCPUs (AMD EPYC), summing to 6.3 min.", "Our DFT code, r²SCAN relaxation in a fixed cell, 4 runs (cell with vacuum): from 22 s (24 atoms, 40 k-points, 4 steps) to 76 s (60 atoms, 20 k-points, 4 steps) on 16 vCPUs (AMD EPYC), summing to 3.2 min.", "Our DFT code, r²SCAN single point, 6 runs: from 23 s (24 atoms, 84 k-points, cell with vacuum) to 1.8 min (60 atoms, 42 k-points, cell with vacuum) on 16 vCPUs (AMD EPYC), summing to 4.7 min.", "Our DFT code, r²SCAN single point, 2 runs (6 atoms): 61 s (1,596 k-points) and 63 s (1,632 k-points) on 4 vCPUs (AMD EPYC).", "Our DFT code, r²SCAN single point with band energies, 3 runs (cell with vacuum): from 28 s (24 atoms, 84 k-points, bands at 22 k-points) to 2.2 min (60 atoms, 42 k-points, bands at 17 k-points) on 16 vCPUs (AMD EPYC), summing to 3.3 min.", "Together these used 4.8 vCPU-hours.", "These runs were for 4 cuts of its faces together."]}}